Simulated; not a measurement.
{"formula": "AsTeSe2", "space_group": "P1", "property": "spin–orbit splittings at the band edges", "method": {"name": "r²SCAN with spin–orbit coupling", "program": "dft", "known_error": "In our tests on 11 semiconductors with no atom heavier than tellurium, r²SCAN's split-off energies were typically 5% under the measured ones (in Carrier and Wei, arXiv:cond-mat/0403409), while its gaps are usually too narrow, and its spin splittings have had only one test against measurement (Sakano et al., arXiv:1205.3005)."}, "notes": ["The bands, and so the gap, were made self-consistent with spin–orbit coupling, with no atom moved.", "Coordinates of k are in the reciprocal axes of the conventional cell.", "The remaining notes are on the crystal's structure and ground state.", "Without spin–orbit coupling, a narrow gap in r²SCAN+rVV10 of a compound of Sb, Te, Hg or Tl can be too wide as well as too narrow."], "caution": "The crystal's structure or ground state is in some doubt; see the notes after the results.", "structure": {"cell": {"a": 4.731, "b": 6.494, "c": 9.32, "alpha": 83.84, "beta": 103.87, "gamma": 113.53}, "sites": [["As", "1a", 0, 0, 0], ["As", "1a", 0.3457, 0.4919, 0.7896], ["Te", "1a", 0.1882, 0.0903, 0.4046], ["Te", "1a", 0.127, 0.4928, 0.3755], ["Se", "1a", -0.1098, 0.4771, 0.5986], ["Se", "1a", 0.0659, 0.3917, -0.0098], ["Se", "1a", 0.5315, 0.8936, 0.8015], ["Se", "1a", 0.7211, 0.8827, 0.1993]], "relaxed_in": "r²SCAN+rVV10", "starting_structure": "a calculated one from the Alexandria database"}, "values": {"r²SCAN_gap_without_the_coupling_eV": 0.99, "r²SCAN_gap_with_the_coupling_eV": 0.96, "valence_top_at": "near k = (−0.51, 0.45, 0.4)", "conduction_bottom_at": "near k = (0.03, −0.48, 0.02)", "valence_spin_splitting_meV": 37, "conduction_spin_splitting_meV": 25, "conduction_spin_splitting_coefficient_α_eV_Å": 0.3}, "ground_state": {"method": "r²SCAN+rVV10", "program": "dft", "energy_above_hull_meV_per_atom": 67, "magnetic_order": "none"}, "notes_on_the_results": {"notes": ["Without the coupling, neither edge is a threefold level that lies clear of the other bands, so no split-off energy is given.", "Spins at the valence edge: the band's two branches lie 37 meV apart. The edge lies 0.098 Å⁻¹ from the zone-boundary point k = (−0.5, 0.5, 0.5), where time reversal makes them meet, and 25 meV higher than the band there. The mean of the two branches is higher at the edge too, and without the coupling the edge already lies 0.07 Å⁻¹ from that point. So it has been moved by something besides the splitting, and no linear coefficient describes it. Close to that point the band's branches part by 2αk, with α of 0.28 eV Å roughly along [3 1 1], 0.23 roughly along [2 −3 −1], and next to nothing at right angles to both, which doesn't count as the edge's.", "Spins at the conduction edge: the band's two branches lie 25 meV apart. The edge lies 0.055 Å⁻¹ from the zone-boundary point k = (0, 0.5, 0), where time reversal makes them meet, and 6.1 meV lower than the band there. Near that point they part by 2αk, with a linear coefficient α of 0.30 eV Å roughly along [1 2 0], 0.14 roughly along [1 0 0], and next to nothing at right angles to both. The spins mix Rashba's pattern with Dresselhaus's. Their component along any one axis makes up at most 82% of their squared length, with each direction of k weighted by its splitting squared. Rashba's pattern makes up 21% of the spins' squared length, with the same weights.", "The remaining notes are on the crystal's structure and ground state.", "The crystal's relaxation moved far from the starting structure."]}, "run_times": {"this_property": ["r²SCAN single point, 2 runs (8 atoms): 10 s (48 k-points) and 45 s (168 k-points) on 4 vCPUs.", "r²SCAN single point with band energies, 3 runs (8 atoms, 48 k-points): from 17 s (bands at 38 k-points) to 2.0 min (bands at 144 k-points) on 4 vCPUs, summing to 3.1 min.", "r²SCAN+SOC single point with band energies (8 atoms, 48 k-points, with a search for the band edges over many further k-points): 77 s on 16 vCPUs (AMD EPYC).", "Together these used 37 vCPU-minutes."]}}